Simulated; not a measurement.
{"formula": "RbKPbS2", "space_group": "C2/m", "property": "orbital make-up of the electronic states", "method": {"name": "r²SCAN+rVV10, with Löwdin's projections of the states", "program": "our DFT code", "known_error": "In our tests on 61 crystals, our DFT code and VASP agreed within 0.05 eV on a centre and 1 point on a share nine times in ten, but another choice of orbitals often changes a share by 10 to 60% of itself, and typically moves a centre by 0.1 eV, or by 0.3 for an early metal's d and 0.7 for a metal's p."}, "notes": ["Our DFT code projects the states on free atoms' orbitals, made orthogonal by Löwdin's method, and our own script averages over energy, so counts and shares are approximate.", "A shell's centre is the mean energy of the middle 80% of its filled states, over all its element's atoms, and its marks are the means around their 10% and 90% points. Its count includes its share of the bonds, so a formally empty shell has one too.", "Energies are from the valence-band top, and states are counted down to −17 eV. A shell may have gaps between its marks, so its centre is a mean and needn't be a level. Weight in a distant band can pull a mark far out, and the centre too.", "The shares of the highest filled and the lowest empty state are means over any states that are degenerate with them. Those within 0.3 eV can differ, since a flatter band nearby can outweigh that state.", "The rest of the states lies in shells that aren't named, such as most elements' outer s, or in no orbital, as between the atoms. Most metals' empty p shells aren't projected on, so their neighbours' counts and shares take in part of that weight.", "These states are calculated without spin–orbit coupling, which would split Pb 6p and Rb 4p."], "caution": "The crystal's structure or ground state is in some doubt; see the notes after the results.", "values": {"filled_shells": {"Rb 4p": {"electrons_per_atom": 6.0, "centre_eV": -10.61, "lower_mark_eV": -11.1, "upper_mark_eV": -10.4}, "K 3p": {"electrons_per_atom": 6.0, "centre_eV": -13.62, "lower_mark_eV": -13.7, "upper_mark_eV": -13.5}, "Pb 6s": {"electrons_per_atom": 1.8, "centre_eV": -7.23, "lower_mark_eV": -11.1, "upper_mark_eV": -2.3}, "Pb 6p": {"electrons_per_atom": 1.9, "centre_eV": null, "lower_mark_eV": null, "upper_mark_eV": -0.8}, "S 3p": {"electrons_per_atom": 5.0, "centre_eV": -1.34, "lower_mark_eV": -3.1, "upper_mark_eV": -0.4}}, "shares_within_0.3_eV_of_the_valence_band_top_percent": {"S 3p": 72, "Pb 6s": 14, "Pb 6p": 10, "the rest": 4}, "shares_within_0.3_eV_of_the_conduction_band_bottom_percent": {"Pb 6p": 61, "S 3p": 17, "Pb 6s": 7, "the rest": 15}, "shares_of_the_highest_filled_state_percent": {"S 3p": 74, "Pb 6s": 15, "Pb 6p": 8, "the rest": 3}, "shares_of_the_lowest_empty_state_percent": {"Pb 6p": 62, "S 3p": 12, "Pb 6s": 8, "the rest": 18}}, "structure": {"cell": {"a": 16.202, "b": 4.396, "c": 10.823, "beta": 102.56}, "sites": [["Rb", "4i", 0.1258, 0, 0.1271], ["K", "4i", 0.1647, 0, 0.564], ["Pb", "4i", 0.4827, 0, 0.3282], ["S", "4i", 0.0684, 0, 0.8185], ["S", "4i", 0.3561, 0, 0.6508]], "relaxed_in": "r²SCAN+rVV10", "starting_structure": "a calculated one from the Alexandria database"}, "ground_state": {"method": "r²SCAN+rVV10", "program": "our DFT code", "energy_above_hull_meV_per_atom": 92, "magnetic_order": "none"}, "notes_on_the_results": {"notes": ["Part of Pb 6p lies far down, among the s bands, which pull its lower mark down to −11.0 eV, and can pull its centre too, which comes out at −3.00 eV, so neither is given as a value.", "The highest energy at which Rb 4p holds most of the states is −10.26 eV, and the next band begins 2.40 eV above that. The highest energy at which K 3p holds most of the states is −13.51 eV, and the next band begins 1.15 eV above that.", "The remaining notes are on the crystal's structure and ground state.", "Spin–orbit coupling narrows the gap in r²SCAN+rVV10 little, if at all. In our tests on such compounds of Pb, Bi or Po, that gap was typically 20 to 30% narrower than HSE06's, which may itself be too wide."]}, "run_times": {"this_property": ["Our DFT code, r²SCAN+rVV10 single point with density of states (10 atoms, 108 k-points, 1,014-point k-mesh for the density of states): 74 s on 16 vCPUs (Intel Xeon)."]}}